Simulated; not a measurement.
{"formula": "Sb2Te2S", "space_group": "R-3m", "property": "point defect", "of": {"defect": "S on Te's site"}, "method": {"name": "r²SCAN+rVV10 supercell at one k-point, searched from several starting structures in PBEsol, corrected for its size, and set against HSE06's band edges", "program": "VASP 6.6.1, with our DFT code for the band edges and the permittivity, and pydefect 0.10.1 for the correction", "known_error": "This sort of defect wasn't checked systematically, but donors' levels deeper than 0.1 eV were 0.4 eV from measured ones on average, and anion vacancies' 0.6 eV; formation energies were 0.5 eV off for Schottky and Frenkel pairs, nearly all in halides, and a like calculation of neutral oxygen vacancies was 0.8 eV off."}, "notes": ["An electron that might trap itself beside it wasn't sought. Only the nearest neighbours are listed, so longer bonds may be left out.", "The remaining notes are on the crystal's structure and ground state.", "Without spin–orbit coupling, a narrow gap in r²SCAN+rVV10 of a compound of Sb, Te, Hg or Tl can be too wide as well as too narrow.", "With spin–orbit coupling a gap in r²SCAN+rVV10 is usually too narrow, so it needn't be nearer the real one than the gap without."], "caution": "Some of these results are doubtful; see the notes after them.", "values": {"host_band_gap_eV": 0.46, "stable_charges": [0], "transition_levels": [], "formation_energy_with_fermi_level_at_valence_band_top_eV": {"0": 0.27}, "formation_energy_with_fermi_level_in_mid_gap_eV": 0.27, "growth_for_these_energies": {"favours_the_defect": "most", "chemical_potentials_from_elements_at_0_K_eV": {"S": -0.32, "Te": 0.0}, "in_equilibrium_with": ["solid Sb₂S₃ from the Materials Project"]}}, "structure": {"cell": {"a": 4.156, "c": 30.055}, "sites": [["Sb", "6c", 0, 0, 0.3887], ["Te", "6c", 0, 0, 0.2199], ["S", "3a", 0, 0, 0]], "relaxed_in": "r²SCAN+rVV10", "starting_structure": "a calculated one from the Alexandria database"}, "ground_state": {"method": "r²SCAN+rVV10", "program": "our DFT code", "energy_above_hull_meV_per_atom": 2, "magnetic_order": "none"}, "notes_on_the_results": {"notes": ["Charges from +2 to −2 were calculated, in a supercell of 50 atoms whose images lie 11.0 Å apart. There, at one mean-value k-point, away from Γ, VASP relaxed 15 defect structures with PBEsol, and then, with r²SCAN+rVV10, the best at each charge that the defect held. A relaxation stops, often at its first step in the second functional, once it is predicted to gain under 4 meV more in the first or 8 meV in the second, and that gain is counted. One that runs out of steps may have up to 50 meV left. The size correction (after Kumagai and Oba) uses a static permittivity of 17 to 156 by axis, from our DFT code's perturbation theory with r²SCAN. That functional gives this crystal a direct gap of only 0.30 eV, so the permittivity is a rough one, from a coarse k-mesh that avoids the points of high symmetry.", "Aligned by the mean electrostatic potential, HSE06's valence-band top lies 0.14 eV below r²SCAN+rVV10's, and its conduction-band bottom 0.07 eV above r²SCAN+rVV10's, whose gap is 0.25 eV with the supercell's settings. Spin–orbit coupling is left out, and may narrow that gap by up to a few tenths of an eV. Unless it is said below, a deep level stays put while those edges move, so its depth changes by that edge's shift.", "The defect is neutral at every Fermi level, with no level in the gap.", "At a charge of 0, it has 3 Sb at 2.66 to 2.68 Å, where Te had 3 Sb at 2.97 Å, and lies 0.4 Å off the site.", "These energies put the crystal 2 meV per atom above its competing phases of other formulas, which is within the functional's error, so it is taken as level with them, which narrows the chemical potentials' range or fixes them.", "With the Fermi level at the valence-band top, the formation energy is 2.29 eV at a charge of +2. By these runs that charge is never stable, and in a larger cell the defect may not keep it."]}, "run_times": {"this_property": ["Our DFT code, r²SCAN single point, 2 runs (5 atoms): 6 s (100 k-points) and 8 s (338 k-points) on 4 vCPUs (AMD EPYC).", "Our DFT code, r²SCAN single point with band energies, 4 runs (5 atoms): from 4 s (121 k-points, bands at 4 k-points) to 7 s (169 k-points, bands at 88 k-points) on 4 vCPUs (AMD EPYC), summing to 23 s.", "Our DFT code, HSE06 single point with band energies (5 atoms, 100 k-points, bands at 4 k-points): 38 s on 16 vCPUs (AMD EPYC).", "Our DFT code, r²SCAN DFPT permittivity and Born charges with their ground state (5 atoms, 64 k-points): 3.6 min on 4 vCPUs (AMD EPYC).", "Our DFT code, r²SCAN DFPT Γ-point phonons with their ground state (5 atoms, 64 k-points): 7.0 min on 4 vCPUs (AMD EPYC).", "pydefect, finite-size charge corrections, 14 runs: 2 to 4 s each on 4 vCPUs, summing to 43 s.", "Its runs, timed or not, include those on the perfect crystal, and any on an element, but not those behind its hull of competing phases."]}}